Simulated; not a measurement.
{"formula": "Ni5CuZn4", "space_group": "P4/mmm", "property": "plasma frequency and Fermi velocity", "method": {"name": "r²SCAN", "program": "The DFT code and BoltzTraP2 26.3.1", "known_error": "In our tests on 28 metals, its plasma frequencies missed the measured ones by 13% in the median and were mostly too high, most of all in the magnets Fe and FeSn, at 1.7 and 2.6 times the measured."}, "notes": ["BoltzTraP2 interpolated the bands from 7623 irreducible k-points. The sums over the Fermi surface are at 300 K, without spin–orbit coupling. The plasma frequency is Drude's, unscreened. All electrons are taken to have one mean free path λ, which isn't calculated. Correlations that make electrons heavier are left out."], "values": {"plasma_frequency_eV": 5.15, "rms_fermi_velocity_1e5_m_per_s": 5.17, "resistivity_times_mean_free_path_1e-16_ohm_m2": 10.5, "lowest_plasma_frequency_eV": 4.55, "highest_plasma_frequency_eV": 5.43, "resistivity_times_mean_free_path_along_best_axis_1e-16_ohm_m2": 8.88, "resistivity_times_mean_free_path_along_worst_axis_1e-16_ohm_m2": 16.7}, "structure": {"cell": {"a": 2.876, "c": 13.805}, "sites": [["Ni", "1a", 0, 0, 0], ["Ni", "2g", 0, 0, 0.2015], ["Ni", "2g", 0, 0, 0.4025], ["Cu", "1d", 0.5, 0.5, 0.5], ["Zn", "2h", 0.5, 0.5, 0.101], ["Zn", "2h", 0.5, 0.5, 0.3041]], "relaxed_in": "r²SCAN", "starting_structure": "a calculated one from the Alexandria database"}, "ground_state": {"method": "r²SCAN", "program": "dft", "energy_above_hull_meV_per_atom": 20, "magnetic_order": "none"}, "notes_on_the_results": {"notes": ["The plasma frequency is 5.43 eV in the ab plane and 4.55 along c, with a root mean square of 5.15. On their own k-mesh, these sums have 0.43 states per eV and atom at the Fermi level.", "The resistivity times λ is 8.88 × 10⁻¹⁶ Ω m² in the ab plane and 16.7 along c, with a harmonic mean of 10.5."]}, "run_times": {"this_property": ["r²SCAN single point with band energies (10 atoms, 392 k-points, bands at 84 k-points): 20 s on 4 vCPUs (AMD EPYC).", "r²SCAN single point with band energies, 19 runs (10 atoms, 392 k-points): from 11 s (bands at 180 k-points) to 25 s (bands at 1,089 k-points) on 16 vCPUs (AMD EPYC), summing to 6.2 min.", "BoltzTraP2, band interpolation and Boltzmann transport, 5 runs (10 atoms): from 9 s (12 bands, 84 irreducible k-points) to 71 s (13 bands, 2,880 irreducible k-points) on 4 vCPUs (AMD EPYC), summing to 1.9 min.", "BoltzTraP2, band interpolation and Boltzmann transport (10 atoms, 13 bands, 7,623 irreducible k-points): 5.3 min on 32 vCPUs (AMD EPYC).", "Together these used 4.6 vCPU-hours."]}}